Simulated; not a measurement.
{"formula": "BiP3O9", "space_group": "C222_1", "property": "electronic permittivity and Born charges", "method": {"name": "HSE06 perturbation theory, with the ions held, on the structure from r²SCAN", "program": "dft", "known_error": "In our tests of HSE06 on 19 crystals without moments, the electronic permittivity was typically 2% from the measured one, and at worst 35% too low."}, "notes": ["The indices and the reflectance, at normal incidence, hold well below the gap and above the vibrations, and the polarisability is by Clausius and Mossotti's relation. A single permittivity is a mean over directions, and the single index and the reflectance follow from the mean electronic permittivity. The principal indices are listed lowest first, and the birefringence is their spread.", "Tensors have x along a and y in the plane of a and b, and a Born tensor is that of the atom at its site's listed position, with a row for each direction of the field. An element's sites are numbered in the structure's order.", "The structure's stability wasn't tested in HSE06.", "The values leave out spin–orbit coupling.", "The remaining notes are on the crystal's structure and ground state.", "With spin–orbit coupling a gap in r²SCAN is usually too narrow, so it needn't be nearer the real one than the gap without."], "caution": "Some of these results are doubtful; see the notes after them.", "values": {"electronic_permittivity": 2.91, "refractive_index": 1.71, "principal_refractive_indices": [1.689, 1.706, 1.723], "birefringence": 0.034, "reflectance_below_the_gap": 0.068, "electronic_polarisability_Å3_per_formula_unit": 16.2, "electronic_permittivity_tensor": [[2.97, 0, 0], [0, 2.91, 0], [0, 0, 2.85]], "born_charges_e": [{"site": "Bi", "mean": 5.03, "tensor": [[5.16, 0, 0], [0, 5.15, 0.41], [0, -0.03, 4.77]]}, {"site": "P1", "mean": 3.89, "tensor": [[4.36, 0, 0], [0, 3.52, 0.33], [0, -0.78, 3.8]]}, {"site": "P2", "mean": 3.86, "tensor": [[3.91, 0.15, 0.2], [0.03, 4.08, 0.7], [0.12, -0.31, 3.58]]}, {"site": "O1", "mean": -1.79, "tensor": [[-0.96, 0, -0.02], [0, -1.26, 0], [-0.13, 0, -3.16]]}, {"site": "O2", "mean": -1.79, "tensor": [[-1.29, 0.74, 0.01], [0.64, -3.14, -0.09], [0.07, -0.31, -0.93]]}, {"site": "O3", "mean": -1.79, "tensor": [[-2.32, -1.13, 0.2], [-1.09, -1.97, 0.15], [0.28, 0.26, -1.09]]}, {"site": "O4", "mean": -1.86, "tensor": [[-2.76, -1.05, -0.38], [-1.11, -1.77, -0.23], [-0.34, -0.14, -1.07]]}, {"site": "O5", "mean": -1.98, "tensor": [[-1.82, 0.03, 0.47], [0, -0.91, 0.03], [0.52, -0.19, -3.2]]}]}, "structure": {"cell": {"a": 8.614, "b": 11.151, "c": 7.241}, "sites": [["Bi", "4a", 0.1401, 0, 0], ["P", "4a", 0.7451, 0, 0], ["P", "8c", 0.0101, 0.3246, 0.4542], ["O", "4b", 0, 0.378, 0.25], ["O", "8c", 0.0181, 0.1942, 0.041], ["O", "8c", 0.1336, 0.3914, 0.9511], ["O", "8c", 0.1562, 0.3713, 0.5387], ["O", "8c", 0.1616, 0.0238, 0.6711]], "relaxed_in": "r²SCAN", "starting_structure": "a calculated one from the Alexandria database"}, "ground_state": {"method": "r²SCAN", "program": "dft", "energy_above_hull_meV_per_atom": 6, "magnetic_order": "none"}, "notes_on_the_results": {"notes": ["Those differ slightly, which adds to the error of any difference between the runs, and can by itself fail a check.", "The field's k-mesh was a little too coarse. So HSE06's response is corrected by two thirds of the change that r²SCAN shows from that mesh to a converged one, since HSE06's electronic permittivity changed by about that share in our tests. Uncorrected, the mean electronic permittivity is 2.89.", "The remaining notes are on the crystal's structure and ground state.", "The crystal lies 6 meV per atom above another structure of this formula, a measured one (COD 2106720) in space group P2_1/c.", "Without spin–orbit coupling, a wide gap in r²SCAN of an oxide of Bi is typically within about 10% of the measured edge of absorption."]}, "run_times": {"this_property": ["HSE06 single point (26 atoms, 8 k-points): 34 s on 16 vCPUs (Intel Xeon).", "HSE06 DFPT permittivity and Born charges with their ground state (26 atoms, 8 k-points): 7.9 min on 16 vCPUs (Intel Xeon).", "r²SCAN DFPT permittivity and Born charges with their ground state (26 atoms, 8 k-points): 1.8 min on 16 vCPUs (Intel Xeon).", "r²SCAN DFPT permittivity and Born charges with their ground state (26 atoms, 32 k-points, further k-points of its own for the field's response): 24 s on 16 vCPUs (AMD EPYC).", "Together these used 2.8 vCPU-hours."]}}